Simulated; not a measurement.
{"formula": "C18H10CuN4O4", "space_group": "P-1", "property": "band gap and magnetic moments under pressure", "method": {"name": "r²SCAN+rVV10, from cells of slightly less and more volume with the shape and atoms relaxed, at 0 K", "program": "dft", "known_error": "In our tests of r²SCAN on nine mostly stiff crystals without moments, the gap's dE/d ln V was on average 1.0 eV from the measured one and its dE/dP 7 meV per GPa, though a soft crystal's error per GPa can be many times that, and those tests say nothing of a magnet's slopes."}, "notes": ["Its molecules, chains or layers are only weakly bound to one another, so the modulus, and any slope per GPa, is rough.", "The remaining notes are on the crystal's structure and ground state.", "r²SCAN binds monovalent Cu in oxides too weakly against divalent Cu and the metal, by about 0.1 eV for each Cu atom in our test against measurement. So it makes Cu₂O unstable against CuO and Cu, though the real one is stable.", "Without a U, the gap in r²SCAN+rVV10 of a compound with moments on an open d shell can be several times too narrow.", "r²SCAN+rVV10 can choose the wrong magnetic order, or give one to a crystal that really has none."], "caution": "Some of these results are doubtful; see the notes after them.", "structure": {"cell": {"a": 6.726, "b": 8.203, "c": 13.699, "alpha": 103.65, "beta": 95.37, "gamma": 93.64}, "sites": [["Cu", "2i", 0.0989, 0.5311, 0.4053], ["C", "2i", 0.0162, 0.5798, 0.8034], ["C", "2i", 0.0199, 0.1969, 0.4484], ["C", "2i", 0.0175, 0.0829, 0.5174], ["C", "2i", 0.0306, 0.7187, 0.9834], ["C", "2i", 0.0506, 0.8504, 0.1502], ["C", "2i", 0.1266, 0.0752, 0.8688], ["C", "2i", 0.1148, 0.6097, 0.9012], ["C", "2i", 0.1488, 0.2071, 0.0354], ["C", "2i", 0.169, 0.3492, 0.2151], ["C", "2i", 0.2567, 0.4128, 0.7361], ["C", "2i", 0.2518, 0.2416, 0.137], ["C", "2i", 0.2908, 0.5313, 0.9145], ["C", "2i", 0.3614, 0.4304, 0.8317], ["C", "2i", 0.3795, 0.7953, 0.406], ["C", "2i", 0.4295, 0.1721, 0.1622], ["C", "2i", 0.4242, 0.3259, 0.3346], ["C", "2i", 0.485, 0.7847, 0.7385], ["C", "2i", 0.4976, 0.043, 0.5477], ["O", "2i", 0.0197, 0.8547, 0.6435], ["O", "2i", 0.0721, 0.356, 0.4938], ["O", "2i", 0.32, 0.7094, 0.4671], ["O", "2i", 0.338, 0.7555, 0.3128], ["N", "2i", 0.0885, 0.4847, 0.7221], ["N", "2i", 0.1286, 0.7479, 0.0768], ["N", "2i", 0.2261, 0.1028, 0.9599], ["N", "2i", 0.2558, 0.3901, 0.3113], ["H", "2i", 0.0442, 0.1373, 0.5982], ["H", "2i", 0.1848, -0.0091, 0.8067], ["H", "2i", 0.1293, 0.8743, 0.2258], ["H", "2i", 0.3114, 0.3396, 0.6689], ["H", "2i", 0.3667, 0.5535, 0.9903], ["H", "2i", 0.3462, 0.8313, 0.7144], ["H", "2i", 0.4109, -0.009, 0.5979], ["H", "2i", 0.4961, 0.0867, 0.1036], ["H", "2i", 0.497, 0.3666, 0.8371], ["H", "2i", 0.4885, 0.36, 0.4131]], "relaxed_in": "r²SCAN+rVV10", "starting_structure": "a measured one from the Crystallography Open Database"}, "values": {"gap_slope_with_pressure_meV_per_GPa": 2.8, "gap_slope_with_log_volume_eV": -0.05, "least_direct_gap_slope_with_log_volume_eV": null, "log_moment_slope_with_log_volume": null, "hydrostatic_bulk_modulus_GPa": 18.6}, "ground_state": {"method": "r²SCAN+rVV10", "program": "dft", "energy_above_hull_meV_per_atom": 247, "band_gap_eV": 1.67, "magnetic_order": "antiferromagnetic"}, "notes_on_the_results": {"notes": ["With 2% less and more volume (steps of 0.02 in ln V), and the shape and atoms relaxed, in the same magnetic order, the pressure changes by +0.40 and −0.35 GPa, which is a bulk modulus of 18.6 GPa. Each 1% of volume changes a by 0.57%, b by 0.10% and c by 0.55%, and the angles too.", "The r²SCAN+rVV10 gap changes by −2 meV when squeezed and by −4 meV when stretched, so dE/d ln V is −0.05 eV and dE/dP is 2.8 meV per GPa. The two sides differ, so that slope is rough.", "The least direct gap changes by −4 meV when squeezed and by −5 meV when stretched. Those make no single slope. The squeezed side alone gives a dE/d ln V of 0.22 eV and the stretched side −0.25, and neither counts as a result.", "The moments are too weak for a slope, at 0.031 μB per atom. From the squeezed cell to the stretched one, the integral of the spin density's size is 0.031, 0.031 and 0.031 μB per atom.", "A slope of under 1 eV in the volume is within the method's error, so even its sign is unsure.", "The remaining notes are on the crystal's structure and ground state.", "The crystal's relaxation moved far from the starting structure."]}, "run_times": {"this_property": ["r²SCAN+rVV10 relaxation in a fixed cell, 11 runs (74 atoms, 64 k-points, spin-polarised): from 2.4 min (3 steps) to 11 min (9 steps) on 16 vCPUs, summing to 78 min.", "r²SCAN+rVV10 single point with band energies, 3 runs (74 atoms, 64 k-points, spin-polarised): from 83 s (bands at 37 k-points) to 2.7 min (bands at 36 k-points) on 16 vCPUs, summing to 5.6 min.", "Together these used 22 vCPU-hours."]}}